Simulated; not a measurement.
{"material": "amorphous SiO₂/largely crystalline HfO₂ with an oxide layer of 50% Po and 50% Y, at 3.6×10¹⁴ cations/cm²", "family": "thinner and thicker dipole layers between amorphous silica and largely crystalline hafnia", "design": {"dopant": "Y", "codopant": "Po", "share": 50, "cations": 4}, "added_cations_1e14_per_cm2": {"Po": 1.81, "Y": 1.81}, "method": "Learned potentials made this structure. NEP89 quenched the two films, and PET-MAD relaxed them, and then, with every mass set to 25 u, melted the middle of the stack at 5000 K, held it at 3200 K for 4.5 ps, cooled it to 1400 K in 9 ps and then to 100 K, and relaxed it. r²SCAN at 500 eV (PAW, Γ point, dipole correction) then relaxed it for up to 12 steps, towards 0.12 eV/Å. Atoms tagged 0 stayed where the potentials put them, and those tagged 2 moved as one body. The undoped stacks' and crystalline oxides' values were calculated beforehand in the DFT code, with the same PAW files. A threshold shift is the vacuum step of a blank, which is the same stack with a layer of HfO₂, less this stack's. The blank's layer has as many cations as this one. What HSE06 adds to the blank is taken from a blank with eight. No cell was tested for whether bonds still join the silica to the hafnia.", "check_against_measurements": "At this dose the method failed its check. With La, Al and Y, mean shifts from the blank were 0.165 V off, where predicting no shift gives 0.166, though the three came out in the measured order. From the stack with no layer, which wasn't the check's zero, they were 0.05 V off. The measured values were interpolated or scaled from other doses, and the other elements and quantities are unchecked at this one. No measured shift was compared for Po. Measured with Y alone, in other stacks: −0.14 V for 0.1 nm of its oxide, and −0.22 V for 0.7 nm (Zheng et al., IEEE Transactions on Electron Devices, 2022).", "limits": "There is no silicon channel, gate metal or fixed charge, and the layer was put at the interface by hand. The potentials have no explicit long-range electrostatics. PET-MAD's energies favour large dipoles more than r²SCAN's do, so it probably exaggerates differences between layers. The slab's free faces can set its gap. The melt's height is fixed by an assumed volume for each oxide, which the added thickness mostly repeats.", "note": "This is one small glass. Its step scatters from glass to glass by 0.6 to 1.2 V, depending on the layer, so only the mean of many is a prediction. A state's shares are as the DFT code divides it among the atoms, and another division would give other shares.", "zero_of_the_shifts": "The blank only adds HfO₂ to HfO₂, which should shift nothing, yet its vacuum step lies 0.21 ± 0.05 V from that of the stack with no layer, for an unknown cause. So the zero of these shifts is unsure by about that much, and those from the blank were mostly more negative than the measured ones.", "threshold_shift_of_all_cells_V": {"mean": -0.517, "standard_error": 0.073, "cells": 127, "mean_from_the_stack_with_no_layer": -0.297}, "r2SCAN": {"vacuum_step_hafnia_less_silica_eV": -1.638, "slab_gap_eV": 3.098, "highest_filled_state_shares": {"O": 0.93, "Si": 0.0, "Hf": 0.04, "Po": 0.0, "Y": 0.02}, "lowest_empty_state_shares": {"O": 0.45, "Si": 0.04, "Hf": 0.0, "Po": 0.49, "Y": 0.02}, "threshold_shift_V": -0.678, "largest_force_left_eV_per_angstrom": 0.053, "dopants": {"Po": {"effective_coordination_number": 3.1, "oxygen_bond_angstrom": 2.02, "share_of_its_oxygens_on_Si": 0.57, "share_of_its_oxygens_on_Hf": 0.29}, "Y": {"effective_coordination_number": 4.92, "oxygen_bond_angstrom": 2.246, "share_of_its_oxygens_on_Si": 0.4, "share_of_its_oxygens_on_Hf": 0.5}}, "Si_O_Si_bridges": 46, "oxygens_on_one_Si": 5, "O_O_bonds": 0}, "structure_from_the_learned_potentials": {"cell_angstrom": [10.5, 10.5, 28.0], "elements": "O O Si O Si O O O O O Si Si O O O O O O O Si O O Si O O O O O Si O O O O Si O Si O Si O O Si O O O Si O O O Si O Si Si Si Si Si O O O O O O O O O Si Si Si Si O Si O Si Hf O O O Hf Hf O O O O O O Hf Hf O O O O O O O O O O O O O O O Hf Hf O O Hf Hf O O Hf Hf O O O Hf O O Hf Hf Hf O Hf O O O O O Hf O O Hf Hf O Hf O O O O Hf Hf O O Hf Hf O O O Po O Y Po O Y O O", "tags": "00010011011110000011101100110101000001010110010010111111110011111000000011221221212122212111122122222211211112222122112211212112221121111212111211111111111", "positions_angstrom": [[3.497, 2.172, 6.268], [4.709, 10.22, 8.595], [0.591, 2.062, 8.63], [7.405, 2.553, 9.311], [2.102, 1.363, 6.278], [1.678, 7.81, 5.17], [0.783, 1.97, 10.235], [3.556, 4.02, 12.141], [9.574, 1.588, 8.286], [8.596, 0.567, 10.557], [7.018, 4.053, 9.736], [9.456, 5.248, 11.473], [5.821, 4.105, 10.835], [1.025, 2.388, 5.612], [9.637, 4.157, 6.361], [4.038, 8.484, 5.822], [7.383, 0.137, 8.237], [5.687, 0.768, 6.428], [4.718, 8.113, 10.682], [4.612, 4.986, 11.419], [10.301, 6.12, 10.328], [10.448, 8.305, 8.903], [4.596, 1.01, 9.575], [8.267, 4.68, 10.505], [1.365, 6.654, 7.55], [8.922, 6.267, 7.981], [8.191, 7.695, 10.164], [2.298, 7.79, 9.84], [2.509, 8.99, 5.928], [8.97, 9.129, 12.283], [2.26, 10.498, 5.403], [3.192, 1.208, 10.29], [4.19, 7.248, 8.198], [8.236, 1.189, 9.105], [9.948, 6.637, 5.635], [6.011, 10.142, 7.569], [7.526, 5.428, 5.941], [3.81, 7.204, 9.734], [5.747, 3.474, 6.342], [3.251, 7.763, 12.96], [4.978, 2.168, 6.882], [8.812, 6.476, 12.405], [10.189, 4.184, 12.36], [4.911, 2.234, 8.525], [9.001, 5.64, 6.489], [6.62, 8.001, 12.385], [5.216, 6.1, 6.302], [1.629, 1.094, 7.826], [1.851, 1.198, 11.178], [0.963, 3.523, 7.989], [4.956, 7.925, 12.281], [9.438, 7.069, 9.301], [5.566, 0.531, 12.405], [3.438, 2.744, 13.185], [8.092, 7.795, 11.804], [3.837, 5.67, 10.182], [4.956, 6.164, 12.523], [2.132, 1.902, 12.609], [6.573, 4.87, 8.395], [2.074, 9.091, 7.48], [9.733, 1.04, 12.921], [5.637, 0.737, 10.785], [1.409, 10.134, 11.353], [7.133, 0.516, 12.826], [8.573, 0.234, 12.134], [6.244, 4.941, 6.788], [4.938, 7.596, 6.83], [1.471, 7.997, 8.476], [6.199, 8.6, 7.102], [1.042, 6.544, 5.951], [1.518, 5.007, 5.668], [0.704, 3.779, 6.387], [9.882, 9.09, 18.63], [4.616, 10.412, 19.087], [6.373, 6.542, 21.015], [9.873, 4.019, 20.825], [6.358, 3.721, 18.671], [8.122, 5.426, 21.307], [8.118, 9.305, 22.761], [8.132, 10.396, 19.141], [6.372, 4.017, 20.823], [8.116, 5.171, 19.213], [2.872, 6.541, 21.017], [8.168, 7.892, 19.067], [4.622, 5.427, 21.307], [1.121, 0.179, 21.293], [8.125, 6.866, 22.827], [8.277, 2.644, 18.64], [9.871, 1.298, 21.007], [6.53, 7.61, 17.177], [1.594, 9.617, 14.24], [4.63, 5.184, 19.129], [9.763, 5.053, 17.119], [4.62, 9.306, 22.765], [4.622, 6.866, 22.83], [0.826, 2.589, 18.448], [6.369, 9.27, 20.811], [4.62, 4.052, 22.776], [9.872, 6.544, 21.005], [4.62, 1.611, 22.822], [9.872, 9.272, 20.809], [6.373, 8.016, 22.398], [4.827, 6.376, 17.361], [4.494, 7.899, 18.636], [2.872, 9.267, 20.811], [8.126, 6.464, 17.633], [9.883, 3.88, 18.772], [4.634, 2.714, 18.977], [6.31, 2.356, 17.139], [1.121, 5.427, 21.306], [9.872, 8.014, 22.392], [1.123, 4.053, 22.778], [1.121, 1.61, 22.824], [3.24, 3.51, 14.558], [2.872, 8.015, 22.398], [2.871, 1.293, 21.006], [1.327, 6.486, 15.207], [4.7, 1.172, 17.313], [9.872, 2.76, 22.405], [6.372, 2.759, 22.403], [2.716, 10.04, 17.018], [1.265, 1.045, 17.192], [8.12, 4.052, 22.779], [9.732, 7.623, 17.109], [2.87, 4.017, 20.822], [6.483, 10.311, 17.182], [2.928, 5.282, 17.129], [4.62, 0.177, 21.291], [1.117, 6.865, 22.827], [6.371, 1.294, 21.009], [8.007, 1.13, 17.284], [2.916, 3.812, 18.619], [8.121, 1.61, 22.826], [2.853, 9.087, 18.77], [1.148, 10.368, 19.154], [4.218, 7.18, 15.613], [1.33, 7.843, 18.421], [1.12, 9.305, 22.764], [0.916, 6.309, 17.104], [8.121, 0.18, 21.292], [4.835, 9.605, 12.876], [8.557, 1.914, 15.535], [6.413, 9.03, 18.685], [2.872, 2.759, 22.401], [0.87, 1.681, 15.38], [6.448, 5.117, 17.185], [9.869, 0.072, 17.241], [1.26, 8.571, 12.65], [4.562, 0.599, 15.479], [3.129, 5.68, 14.429], [9.972, 2.59, 14.25], [2.944, 2.248, 17.27], [3.662, 9.326, 14.986], [1.119, 5.117, 19.112], [4.732, 1.775, 12.999]]}, "structure_after_r2SCAN": {"cell_angstrom": [10.5, 10.5, 28.0], "elements": "O O Si O Si O O O O O Si Si O O O O O O O Si O O Si O O O O O Si O O O O Si O Si O Si O O Si O O O Si O O O Si O Si Si Si Si Si O O O O O O O O O Si Si Si Si O Si O Si Hf O O O Hf Hf O O O O O O Hf Hf O O O O O O O O O O O O O O O Hf Hf O O Hf Hf O O Hf Hf O O O Hf O O Hf Hf Hf O Hf O O O O O Hf O O Hf Hf O Hf O O O O Hf Hf O O Hf Hf O O O Po O Y Po O Y O O", "tags": "00010011011110000011101100110101000001010110010010111111110011111000000011221221212122212111122122222211211112222122112211212112221121111212111211111111111", "positions_angstrom": [[3.497, 2.172, 6.268], [4.709, 10.22, 8.595], [0.591, 2.062, 8.63], [7.424, 2.559, 9.31], [2.102, 1.363, 6.278], [1.678, 7.81, 5.17], [0.81, 1.938, 10.231], [3.574, 4.069, 12.123], [9.574, 1.588, 8.286], [8.633, 0.556, 10.538], [7.026, 4.05, 9.725], [9.455, 5.271, 11.452], [5.812, 4.069, 10.801], [1.025, 2.388, 5.612], [9.637, 4.157, 6.361], [4.038, 8.484, 5.822], [7.383, 0.137, 8.237], [5.687, 0.768, 6.428], [4.788, 8.11, 10.619], [4.64, 4.996, 11.371], [10.302, 6.123, 10.31], [10.448, 8.305, 8.903], [4.625, 1.011, 9.569], [8.249, 4.699, 10.515], [1.365, 6.654, 7.55], [8.922, 6.267, 7.981], [8.197, 7.698, 10.161], [2.302, 7.799, 9.844], [2.509, 8.99, 5.928], [9.02, 9.128, 12.271], [2.26, 10.498, 5.403], [3.242, 1.205, 10.319], [4.19, 7.248, 8.198], [8.236, 1.189, 9.105], [9.948, 6.637, 5.635], [6.011, 10.142, 7.569], [7.526, 5.428, 5.941], [3.812, 7.22, 9.723], [5.747, 3.474, 6.342], [3.382, 7.786, 12.909], [4.978, 2.168, 6.882], [8.838, 6.489, 12.404], [10.199, 4.212, 12.336], [4.911, 2.234, 8.525], [9.001, 5.64, 6.489], [6.668, 8.028, 12.39], [5.216, 6.1, 6.302], [1.629, 1.094, 7.826], [1.885, 1.172, 11.172], [0.963, 3.523, 7.989], [5.025, 7.953, 12.214], [9.441, 7.076, 9.29], [5.653, 0.58, 12.352], [3.488, 2.77, 13.136], [8.135, 7.815, 11.798], [3.832, 5.684, 10.169], [5.054, 6.166, 12.451], [2.146, 1.958, 12.583], [6.573, 4.87, 8.395], [2.074, 9.091, 7.48], [9.862, 0.991, 12.876], [5.72, 0.77, 10.733], [1.503, 10.11, 11.419], [7.214, 0.568, 12.795], [8.655, 0.234, 12.115], [6.244, 4.941, 6.788], [4.938, 7.596, 6.83], [1.471, 7.997, 8.476], [6.199, 8.6, 7.102], [1.042, 6.544, 5.951], [1.518, 5.007, 5.668], [0.704, 3.779, 6.387], [10.278, 9.193, 18.466], [5.027, 10.508, 18.916], [6.784, 6.642, 20.842], [10.284, 4.119, 20.652], [6.758, 3.821, 18.499], [8.534, 5.527, 21.134], [8.53, 9.406, 22.588], [8.532, 10.495, 18.978], [6.784, 4.118, 20.65], [8.528, 5.277, 19.035], [3.283, 6.641, 20.843], [8.568, 7.99, 18.89], [5.033, 5.528, 21.134], [1.532, 0.279, 21.12], [8.537, 6.967, 22.654], [8.697, 2.752, 18.46], [10.283, 1.398, 20.834], [6.927, 7.707, 17.013], [1.82, 9.676, 14.272], [5.033, 5.29, 18.943], [10.168, 5.147, 16.943], [5.031, 9.407, 22.591], [5.034, 6.966, 22.657], [1.27, 2.72, 18.329], [6.781, 9.37, 20.638], [5.032, 4.153, 22.603], [10.284, 6.644, 20.832], [5.031, 1.711, 22.648], [10.284, 9.373, 20.636], [6.784, 8.116, 22.224], [5.239, 6.478, 17.187], [4.887, 7.999, 18.448], [3.283, 9.368, 20.637], [8.527, 6.565, 17.454], [10.29, 3.988, 18.608], [5.033, 2.821, 18.815], [6.702, 2.448, 16.988], [1.532, 5.527, 21.132], [10.284, 8.115, 22.219], [1.534, 4.153, 22.604], [1.533, 1.71, 22.65], [3.344, 3.523, 14.519], [3.283, 8.116, 22.225], [3.282, 1.394, 20.832], [1.656, 6.614, 15.046], [5.106, 1.251, 17.138], [10.283, 2.86, 22.232], [6.783, 2.86, 22.23], [3.11, 10.154, 16.883], [1.665, 1.156, 17.083], [8.532, 4.153, 22.606], [10.138, 7.729, 16.953], [3.282, 4.117, 20.649], [6.906, 10.404, 17.017], [3.324, 5.369, 16.926], [5.032, 0.278, 21.118], [1.528, 6.966, 22.654], [6.783, 1.394, 20.836], [8.412, 1.235, 17.124], [3.317, 3.899, 18.444], [8.533, 1.711, 22.652], [3.262, 9.185, 18.619], [1.55, 10.469, 18.994], [4.59, 7.27, 15.452], [1.745, 7.953, 18.247], [1.532, 9.406, 22.59], [1.296, 6.417, 16.965], [8.533, 0.281, 21.119], [4.905, 9.657, 12.762], [8.905, 2.111, 15.395], [6.818, 9.13, 18.515], [3.283, 2.86, 22.228], [1.198, 1.752, 15.3], [6.85, 5.208, 17.007], [10.26, 0.176, 17.096], [1.413, 8.585, 12.756], [4.981, 0.605, 15.321], [3.445, 5.702, 14.378], [10.331, 2.582, 14.08], [3.358, 2.337, 17.109], [3.945, 9.381, 14.902], [1.518, 5.247, 18.927], [4.777, 1.818, 12.902]]}, "run_times": ["melt and quench of 2 cells with the learned potential PET-MAD, 64 runs (155 atoms): 2,011 to 4,575 s each on 4 vCPUs (AMD EPYC, Intel Xeon).", "r²SCAN relaxation, 128 runs (155 atoms): 317 to 1,698 s each on 16 vCPUs (AMD EPYC, Intel Xeon).", "HSE06 single point, 4 runs (155 atoms): 602 to 861 s each on 16 vCPUs (AMD EPYC)."]}